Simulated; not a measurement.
{"series": "Capture at the levels of Cu_Ga–Ga_As in zinc-blende GaAs", "what_changes": "the charge", "about": "These values are gathered from the members' own records, and the series may have further members that aren't given here. A pair of members is compared in the methods that have both. The methods disagree on it if two put it in opposite orders, each by more than any stated margin, and it's otherwise too close to tell if one is within that margin. Signs are counted likewise. A percentage is null where the mean size is within the margin. Agreement between methods doesn't show that they're right.", "quantities": [{"quantity": "the level above the valence band, in eV", "methods_and_checks": ["DFT, in supercells of 120 to 224 sites, with the screened hybrid HSE06, r²SCAN with 1/ε∞ of exact exchange (DD-r²SCAN), the middle-range hybrid HISS and plain r²SCAN. Each has its own band edges and its own curves, along the line between the two charges' minima. A small v is a vacancy. HSE06's levels passed their lab check, missing 55 measured ones, mostly in Si, Ge and GaN, by 0.13 eV on average (10% of the gap), while HISS's and r²SCAN's failed it. HSE06's differences within a host missed by 0.14 eV, nearly their own mean size, its only three in oxides were about 0.4 eV too shallow, and no gate oxide or silicon nitride was checked."], "members": [{"member": "(0/-1)", "note": "Its own record has further notes.", "HSE06": 0.45, "HISS": 0.59}, {"member": "(-1/-2)", "HSE06": 0.65, "DD-r²SCAN": 0.67, "HISS": 0.71, "r²SCAN": 0.54}], "agreement": {"margin": 0.03, "all methods": {"on_each_member's_sign": {"disagree": 0}, "on_each_pair's_order": {"disagree": 0}}, "HISS against HSE06": {"on_each_member's_sign": {"disagree": 0}, "on_each_pair's_order": {"disagree": 0}, "mean_difference": 0.1, "mean_absolute_difference_as_percent_of_the_mean_size": 18.2, "mean_absolute_difference_in_changes_between_members_as_percent_of_their_mean_size": 40.0}}}, {"quantity": "the mean of the two charges' relaxation energies, in eV", "methods_and_checks": ["DFT, in supercells of 120 to 224 sites, with the screened hybrid HSE06, r²SCAN with 1/ε∞ of exact exchange (DD-r²SCAN), the middle-range hybrid HISS and plain r²SCAN. Each has its own band edges and its own curves, along the line between the two charges' minima. A small v is a vacancy. These missed their lab check: 20 in HSE06, mostly in GaN, were too large by 0.17 eV on average (53% of their mean), as an offset and not a factor, though changes within a host were good to 28%."], "members": [{"member": "(0/-1)", "note": "Its own record has further notes."}, {"member": "(-1/-2)"}]}, {"quantity": "the classical barrier to capturing an electron, in eV, where the level is in the gap and the curves give one under 2.5", "methods_and_checks": ["DFT, in supercells of 120 to 224 sites, with the screened hybrid HSE06, r²SCAN with 1/ε∞ of exact exchange (DD-r²SCAN), the middle-range hybrid HISS and plain r²SCAN. Each has its own band edges and its own curves, along the line between the two charges' minima. A small v is a vacancy. These missed their lab check: half of 16 in HSE06 were 0.12 to 2.3 eV where the measured activation energy is under 0.09, so a high one doesn't show that the real capture is slow."], "members": [{"member": "(0/-1)", "note": "Its own record has further notes. HSE06's and HISS's rest on an extended curve.", "HSE06": 0.02, "HISS": 0.06}, {"member": "(-1/-2)"}]}]}